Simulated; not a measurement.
{"formula": "MgZrN2", "space_group": "R-3m", "property": "Seebeck coefficient against doping and temperature", "of": {"carriers": "holes"}, "method": {"name": "Boltzmann equation at a constant relaxation time, on HSE06's bands with spin–orbit coupling, as our own script fitted them to its levels and r²SCAN's", "program": "The DFT code and BoltzTraP2 26.3.1", "known_error": "In our only tests with gaps over 1 eV in r²SCAN, on three oxides and TiCoSb, whose gaps reach 2.2 eV, it fell short of all 14 measured coefficients, typically by a third."}, "notes": ["BoltzTraP2 interpolated the bands from 430 k-points that symmetry leaves distinct, and misses further points near the edges by about 1 meV.", "Each mass is that of one parabolic band with as many holes and the same conductivity or Seebeck coefficient.", "The values without an axis are for grains of all orientations side by side.", "While one sign of carrier conducts, the coefficient depends on how the relaxation time changes with energy, and not on its length. The second set of values has scattering in proportion to the density of states, which in doped crystals missed measurements by more, nearly always falling short, and sometimes had the wrong sign.", "Doping only moves the Fermi level in the static crystal's bands, which is crude at 10²¹ per cm³. Phonon drag and polarons are left out, and whether the crystal can be so doped or so heated isn't calculated.", "The remaining notes are on the crystal's structure and ground state.", "The gap in r²SCAN is typically 20 to 30% too narrow, by our tests."], "caution": "Some of these results are doubtful; see the notes after them.", "structure": {"cell": {"a": 3.214, "c": 15.383}, "sites": [["Mg", "3a", 0, 0, 0], ["Zr", "3b", 0, 0, 0.5], ["N", "6c", 0, 0, 0.2461]], "relaxed_in": "r²SCAN", "starting_structure": "a calculated one from the Alexandria database"}, "values": {"net_doping_per_cm3": [1e+18, 1e+19, 1e+20, 1e+21], "seebeck_coefficient_microvolt_per_K": {"300 K": [629, 432, 241, 76], "600 K": [712, 514, 318, 134], "900 K": [762, 564, 367, 179]}, "seebeck_coefficient_with_scattering_by_density_of_states_microvolt_per_K": {"300 K": [500, 308, 161, 60], "600 K": [651, 454, 265, 104], "900 K": [711, 513, 318, 137]}, "seebeck_coefficient_by_axis_microvolt_per_K": {"a": {"300 K": [615, 419, 234, 86], "600 K": [720, 522, 327, 150], "900 K": [778, 580, 383, 196]}, "c": {"300 K": [648, 449, 249, 63], "600 K": [703, 504, 306, 113], "900 K": [740, 542, 344, 151]}}, "conductivity_over_relaxation_time_1e18_per_ohm_m_s": {"300 K": [0.03, 0.3, 2.9, 27], "600 K": [0.028, 0.28, 2.8, 27], "900 K": [0.027, 0.27, 2.7, 26]}, "conductivity_over_relaxation_time_by_axis_1e18_per_ohm_m_s": {"a": {"300 K": [0.026, 0.25, 2.4, 22], "600 K": [0.023, 0.23, 2.3, 23], "900 K": [0.024, 0.24, 2.4, 24]}, "c": {"300 K": [0.039, 0.4, 4.0, 37], "600 K": [0.037, 0.37, 3.7, 33], "900 K": [0.033, 0.33, 3.3, 30]}}, "fermi_level_below_the_valence_band_top_eV": {"300 K": [-0.11, -0.05, 0.02, 0.13], "600 K": [-0.29, -0.17, -0.04, 0.12], "900 K": [-0.49, -0.31, -0.12, 0.09]}, "conductivity_mass_in_electron_masses": {"300 K": [0.93, 0.94, 0.96, 1.1], "600 K": [1.0, 1.0, 1.0, 1.1], "900 K": [1.1, 1.1, 1.1, 1.1]}, "seebeck_mass_in_electron_masses": {"300 K": [2.9, 2.9, 2.9, 2.6], "600 K": [2.7, 2.7, 2.7, 2.6], "900 K": [2.7, 2.7, 2.7, 2.7]}, "highest_power_factor_over_relaxation_time_1e10_W_per_m_K2_s": {"300 K": 20, "600 K": 48, "900 K": 83}, "doping_at_that_power_factor_per_cm3": {"300 K": 3e+20, "600 K": 9e+20, "900 K": 1e+21}, "seebeck_coefficient_at_that_power_factor_microvolt_per_K": {"300 K": 159, "600 K": 145, "900 K": 179}, "gap_of_these_bands_eV": 2.02}, "ground_state": {"method": "r²SCAN", "program": "dft", "energy_above_hull_meV_per_atom": 11, "magnetic_order": "none"}, "notes_on_the_results": {"notes": ["The bands are r²SCAN's, corrected by a fit to HSE06's own levels at 76 k-points. Near the edges the fit misses a point that is left out of it by about 2 meV, on average.", "The bands have a gap of 2.02 eV, against a gap of 1.44 eV in r²SCAN with spin–orbit coupling.", "Within 0.3 eV of their top, the valence bands have maxima at Γ (one valley), at a point near k = (0.06, 0.07, 0.02) (6 valleys, 0.03 eV lower), at Γ (one valley, 0.04 eV lower) and at Γ (one valley, 0.13 eV lower). Here k is in the reciprocal axes of the conventional cell. Valleys with a barrier of under 15 meV between them count as one.", "The highest power factor is sought among the dopings of 10¹⁷ to 10²¹ per cm³ that give the coefficient the carriers' own sign, and leave the Fermi level within 0.5 eV of the gap. At 900 K it is still rising at one of those limits.", "The remaining notes are on the crystal's structure and ground state.", "The crystal lies 11 meV per atom above another structure of this formula, one from the Materials Project in space group I4_1/amd."]}, "run_times": {"this_property": ["r²SCAN+SOC single point with band energies, 5 runs (4 atoms, 196 k-points): from 7 s (bands at 28 k-points) to 17 s (bands at 171 k-points) on 4 vCPUs (AMD EPYC), summing to 56 s.", "Gaussian-process model of a hybrid's correction to the bands, 3 runs: 1 s each on 4 vCPUs (AMD EPYC), summing to 3 s.", "HSE06+SOC single point with band energies, 2 runs (4 atoms, 196 k-points, light settings): 28 s (bands at 28 k-points) and 28 s (bands at 20 k-points) on 16 vCPUs (AMD EPYC).", "BoltzTraP2, band interpolation and Boltzmann transport (4 atoms, 4 bands, 430 irreducible k-points): 10 s on 4 vCPUs (AMD EPYC).", "BoltzTraP2, band interpolation and search for valleys (4 atoms, 4 bands, 430 irreducible k-points): 8 s on 4 vCPUs (AMD EPYC).", "Together these used 20 vCPU-minutes."]}}